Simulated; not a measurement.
{"formula": "CuMgF6", "space_group": "P312", "property": "magnetic ordering temperature, exchange couplings and magnons", "method": {"name": "r²SCAN fit to collinear orders' energies, with a classical Monte Carlo", "program": "The DFT code and UppASD 6.0.2", "known_error": "Our tests had too few crystals with such spins to give its error."}, "notes": ["The couplings are from the energies of collinear orders, with the relaxed crystal held. 18 runs were made, in cells of up to 32 atoms. The k-meshes have 48 to 144 points. The order's distortion, which is averaged out of the structure, is left out of these runs too. It lowers the calculated order, so the model can understate that order's stability and its ordering temperature.", "The Curie–Weiss temperature is much rougher than an ordering temperature, and can have the wrong sign where couplings compete.", "With the same couplings, quantum spins S would have mean-field and Curie–Weiss temperatures (S + 1)/S times as large as these classical ones.", "The remaining notes are on the crystal's structure and ground state.", "r²SCAN can choose the wrong magnetic order, or give one to a crystal that really has none."], "caution": "Some of these results are doubtful; see the notes after them.", "structure": {"cell": {"a": 4.725, "c": 4.505}, "sites": [["Cu", "1a", 0, 0, 0], ["Mg", "1d", "1/3", "2/3", 0.5], ["F", "6l", 0.0008, 0.3137, 0.2362]], "relaxed_in": "r²SCAN", "starting_structure": "a calculated one from the Alexandria database"}, "values": {"curie_temperature_K": null}, "ground_state": {"method": "r²SCAN", "program": "dft", "energy_above_hull_meV_per_atom": 103, "magnetic_order": "ferromagnetic"}, "notes_on_the_results": {"notes": ["This fit gave KCuF₃ five times its measured temperature, so with spins on Cu none of the figures below is given as a value.", "They are fitted to E = −Σ J e·e over pairs of unit vectors, so a positive J favours parallel spins. There are 6 couplings, out to 9.0 Å, which take in those of longer bonds. Of the couplings, 3 are too small to tell from none, and taken as none. The fit misses the energies by 0.85 meV per spin, where those energies span 32 meV per spin. So large a misfit could hide weak couplings that matter, so the results are rough. The spins are Cu 1.0 μB, by the orders' net moments.", "The chief couplings in meV, each with the first atom's number of such neighbours: Cu–Cu +0.67 (6 at 4.73 Å), +5.15 (6 at 6.53 Å), +0.72 (6 at 8.18 Å).", "All of one atom's couplings add up to: Cu +39.3 meV.", "In the model this order is stable against every small turn, so no spiral, canting or other order lies lower.", "In a classical Monte Carlo (UppASD) it orders at 125 K, against 152 K in mean field. The Curie–Weiss temperature is +152 K for these classical spins.", "Magnons, by UppASD's linear spin-wave theory without anisotropy: their band is 136 meV wide, and the stiffness D of ħω = Dq² is 564 meV Å². That is an exchange stiffness A of 2.6 pJ/m.", "The remaining notes are on the crystal's structure and ground state.", "A distortion to a lower symmetry strains the crystal by up to 2.1% and shifts atoms by up to 0.06 Å, which is averaged out in the structure that is given.", "Without a U, the gap in r²SCAN of a compound with moments on an open d shell can be several times too narrow."]}, "run_times": {"this_property": ["r²SCAN single point, 4 runs (16 atoms, spin-polarised): from 20 s (144 k-points) to 28 s (96 k-points) on 4 vCPUs (AMD EPYC), summing to 95 s.", "r²SCAN single point, 14 runs (spin-polarised): from 10 s (16 atoms, 108 k-points) to 35 s (32 atoms, 60 k-points) on 16 vCPUs (AMD EPYC), summing to 4.3 min.", "UppASD, classical Heisenberg Monte Carlo temperature scan with the model's ground state and spin waves (2 spins and 18 couplings per cell, supercells of some thousands of spins): 24 s on 16 vCPUs (AMD EPYC).", "Together these used 82 vCPU-minutes."]}}